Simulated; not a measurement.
{"material": "amorphous SiO₂/largely crystalline HfO₂ with an oxide layer of 50% Ba and 50% Ta", "family": "dipole layers between amorphous silica and largely crystalline hafnia", "design": {"dopant": "Ta", "codopant": "Ba", "share": 50}, "added_cations_1e14_per_cm2": {"Ba": 3.63, "Ta": 3.63}, "method": "Learned potentials made this structure. NEP89 quenched the two films, and PET-MAD relaxed them, and then, with every mass set to 25 u, melted the middle of the stack at 5000 K, held it at 3200 K for 4.5 ps, cooled it to 1400 K in 9 ps and then to 100 K, and relaxed it. r²SCAN at 500 eV (PAW, Γ point, dipole correction) then relaxed it for up to 12 steps, towards 0.12 eV/Å. Atoms tagged 0 stayed where the potentials put them, and those tagged 2 moved as one body. The undoped stacks' and crystalline oxides' values were calculated beforehand in the DFT code, with the same PAW files. A threshold shift is the vacuum step of a blank, which is the same stack with a layer of HfO₂, less this stack's.", "check_against_measurements": "This method missed its check: for six elements, differences between mean shifts were 0.32 V off, where 0.25 was allowed and predicting no change gives 0.44. That supports a large change's direction, and not its size. The other quantities are unchecked. No measured shift was compared for Ba.", "limits": "There is no silicon channel, gate metal or fixed charge, and the layer was put at the interface by hand. The potentials have no explicit long-range electrostatics. PET-MAD's energies favour large dipoles more than r²SCAN's do, so it probably exaggerates differences between layers. The slab's free faces can set its gap. The melt's height is fixed by an assumed volume for each oxide, which the added thickness mostly repeats.", "note": "This is one small glass. Its step scatters from glass to glass by 0.6 to 1.2 V, depending on the layer, so only the mean of many is a prediction. A state's shares are as the DFT code divides it among the atoms, and another division would give other shares.", "zero_of_the_shifts": "The blank only adds HfO₂ to HfO₂, which should shift nothing, yet its vacuum step lies 0.26 ± 0.05 V from that of the stack with no layer, for an unknown cause. So the zero of these shifts is unsure by about that much, and those from the blank were mostly more negative than the measured ones.", "threshold_shift_of_all_cells_V": {"mean": -0.731, "standard_error": 0.082, "cells": 128, "mean_from_the_stack_with_no_layer": -0.466}, "r2SCAN": {"vacuum_step_hafnia_less_silica_eV": -0.167, "slab_gap_eV": 4.176, "highest_filled_state_shares": {"O": 0.95, "Si": 0.0, "Hf": 0.05, "Ta": 0.0, "Ba": 0.0}, "lowest_empty_state_shares": {"O": 0.39, "Si": 0.03, "Hf": 0.12, "Ta": 0.43, "Ba": 0.03}, "threshold_shift_V": -1.353, "largest_force_left_eV_per_angstrom": 0.094, "dopants": {"Ba": {"effective_coordination_number": 5.48, "oxygen_bond_angstrom": 2.712, "share_of_its_oxygens_on_Si": 0.36, "share_of_its_oxygens_on_Hf": 0.41}, "Ta": {"effective_coordination_number": 4.83, "oxygen_bond_angstrom": 1.937, "share_of_its_oxygens_on_Si": 0.15, "share_of_its_oxygens_on_Hf": 0.6}}, "Si_O_Si_bridges": 46, "oxygens_on_one_Si": 4, "O_O_bonds": 0}, "structure_from_the_learned_potentials": {"cell_angstrom": [10.5, 10.5, 30.0], "elements": "O Si O Si O O O Si O O Si Si O O Si Si O Si O Si O O O O O O Si O O Si Si O Si O O O O O O O O O Si O Si Si Si Si O O O O O O O O Si Si O O O O Si Si O O Si O O O O Si O O Hf O Hf O O O O O O O Hf Hf O Hf O O O O O O O O O O O Hf O Hf O O O Hf Hf O Hf O Hf O O O O Hf O O O O O Hf Hf Hf O Hf O Hf O O O O O Hf Hf O Hf Hf Hf O Hf O Hf O O O O Ta Ta Ba O O O Ba O O O O O Ta Ba Ba Ta O O O", "tags": "1001101011100111000101100011100111001000000110010111100010001011001111101211211111111112221221112222222121112221222121212221111122212112222111221111111111111111111111", "positions_angstrom": [[7.53, 2.778, 11.616], [8.084, 5.656, 6.682], [2.458, 1.23, 7.878], [3.174, 3.272, 11.411], [4.067, 6.228, 10.049], [4.621, 7.228, 5.587], [2.617, 3.093, 9.909], [8.967, 0.831, 7.266], [3.523, 7.358, 12.465], [5.97, 8.281, 10.634], [3.064, 6.345, 11.314], [7.81, 8.662, 6.884], [7.625, 8.585, 8.517], [8.26, 6.67, 10.67], [3.552, 8.903, 13.074], [6.684, 9.296, 9.613], [8.011, 5.58, 8.311], [2.859, 3.557, 5.849], [8.404, 7.239, 6.355], [7.294, 5.869, 11.713], [5.014, 1.647, 7.325], [9.811, 9.587, 10.96], [0.502, 2.241, 15.581], [6.356, 9.006, 6.252], [0.539, 3.223, 8.047], [4.599, 8.04, 8.051], [6.181, 3.296, 10.863], [8.27, 5.01, 12.675], [6.326, 6.749, 12.683], [5.016, 5.669, 6.001], [3.93, 6.607, 8.477], [7.447, 10.417, 10.539], [1.222, 7.384, 9.284], [2.848, 4.816, 11.919], [9.648, 1.973, 6.318], [4.716, 5.544, 7.579], [2.479, 2.171, 12.362], [10.43, 6.488, 9.035], [6.643, 5.344, 5.917], [5.637, 10.237, 8.84], [2.336, 6.854, 8.235], [2.965, 3.714, 7.461], [6.07, 1.26, 8.472], [9.335, 4.349, 10.381], [6.286, 8.313, 12.236], [10.417, 3.417, 6.528], [4.815, 8.59, 6.521], [1.704, 0.721, 12.116], [9.85, 0.458, 8.561], [1.131, 0.789, 10.564], [8.555, 0.679, 12.857], [4.786, 3.024, 11.697], [1.665, 6.969, 10.796], [3.967, 4.629, 5.254], [7.546, 1.38, 7.825], [0.984, 8.976, 9.126], [8.491, 10.055, 11.751], [3.644, 0.997, 6.736], [3.87, 9.921, 6.306], [9.304, 4.615, 6.297], [3.432, 5.976, 15.611], [1.226, 3.705, 5.546], [9.057, 5.762, 9.557], [8.901, 3.716, 11.865], [8.76, 9.914, 6.479], [3.258, 1.998, 5.49], [0.189, 10.24, 9.749], [7.805, 8.785, 12.49], [5.96, 2.453, 9.539], [6.362, 4.895, 10.788], [2.792, 9.988, 12.098], [2.073, 2.758, 8.413], [8.178, 2.684, 14.614], [3.247, 9.096, 22.924], [8.582, 4.032, 18.73], [5.065, 0.889, 19.142], [1.495, 7.982, 23.209], [8.249, 5.481, 17.353], [10.352, 5.439, 18.736], [8.489, 8.31, 17.293], [8.306, 5.179, 20.366], [6.846, 2.936, 18.831], [6.796, 10.079, 20.461], [10.147, 2.727, 18.643], [5.211, 9.337, 19.353], [3.25, 3.748, 20.601], [5.016, 7.879, 21.081], [10.246, 0.069, 24.312], [8.494, 4.166, 24.738], [4.993, 4.166, 24.746], [3.247, 3.266, 18.702], [8.497, 1.36, 24.687], [1.497, 9.42, 24.736], [6.33, 1.278, 16.387], [3.326, 1.71, 16.623], [1.534, 2.601, 21.06], [10.244, 9.096, 22.923], [8.494, 9.418, 24.738], [4.994, 6.609, 24.689], [3.246, 5.316, 24.314], [10.242, 1.319, 22.728], [3.247, 0.065, 24.315], [1.492, 6.61, 24.681], [8.553, 2.319, 20.905], [1.491, 1.362, 24.685], [10.414, 1.582, 20.329], [8.355, 9.051, 19.479], [10.326, 6.536, 15.696], [6.745, 0.067, 24.315], [3.248, 3.846, 22.923], [8.493, 2.731, 23.212], [8.438, 7.65, 21.168], [6.741, 3.847, 22.925], [3.247, 1.319, 22.732], [4.996, 9.417, 24.742], [10.332, 6.321, 20.605], [6.74, 6.57, 22.733], [10.071, 10.103, 20.237], [6.742, 9.098, 22.922], [1.38, 7.81, 20.959], [10.245, 6.568, 22.728], [8.494, 7.982, 23.212], [6.744, 5.315, 24.316], [1.2, 9.211, 19.165], [4.998, 2.681, 21.127], [6.609, 6.356, 20.695], [4.743, 5.339, 20.605], [3.258, 6.911, 20.466], [1.498, 4.168, 24.738], [3.246, 6.569, 22.731], [4.998, 1.36, 24.691], [9.088, 0.262, 15.58], [8.496, 6.607, 24.682], [1.553, 2.261, 17.335], [4.997, 2.23, 17.593], [10.246, 3.844, 22.923], [4.995, 7.979, 23.213], [1.497, 2.73, 23.211], [10.246, 5.316, 24.311], [5.841, 9.296, 17.502], [6.607, 1.624, 20.445], [3.47, 6.394, 18.496], [4.994, 2.729, 23.215], [6.744, 1.321, 22.731], [1.7, 4.242, 16.858], [0.654, 0.529, 13.297], [6.902, 9.24, 15.104], [3.377, 5.079, 17.173], [9.732, 6.811, 17.411], [6.092, 7.037, 16.095], [9.99, 7.776, 19.277], [10.078, 3.062, 12.71], [3.209, 8.87, 19.463], [6.076, 1.294, 13.849], [8.187, 0.2, 18.357], [5.176, 9.26, 12.918], [5.035, 4.175, 16.948], [3.069, 8.97, 14.547], [1.32, 0.714, 18.72], [9.603, 1.635, 14.338], [0.666, 8.98, 15.059], [1.104, 4.718, 14.41], [7.423, 10.189, 16.599], [1.895, 5.318, 20.646], [0.895, 8.315, 17.455], [6.695, 7.651, 19.213]]}, "structure_after_r2SCAN": {"cell_angstrom": [10.5, 10.5, 30.0], "elements": "O Si O Si O O O Si O O Si Si O O Si Si O Si O Si O O O O O O Si O O Si Si O Si O O O O O O O O O Si O Si Si Si Si O O O O O O O O Si Si O O O O Si Si O O Si O O O O Si O O Hf O Hf O O O O O O O Hf Hf O Hf O O O O O O O O O O O Hf O Hf O O O Hf Hf O Hf O Hf O O O O Hf O O O O O Hf Hf Hf O Hf O Hf O O O O O Hf Hf O Hf Hf Hf O Hf O Hf O O O O Ta Ta Ba O O O Ba O O O O O Ta Ba Ba Ta O O O", "tags": "1001101011100111000101100011100111001000000110010111100010001011001111101211211111111112221221112222222121112221222121212221111122212112222111221111111111111111111111", "positions_angstrom": [[7.507, 2.778, 11.593], [8.084, 5.656, 6.682], [2.458, 1.23, 7.878], [3.158, 3.288, 11.407], [4.064, 6.232, 10.046], [4.621, 7.228, 5.587], [2.609, 3.105, 9.9], [8.967, 0.831, 7.266], [3.534, 7.377, 12.452], [5.978, 8.278, 10.637], [3.064, 6.358, 11.317], [7.81, 8.662, 6.884], [7.625, 8.585, 8.517], [8.271, 6.668, 10.671], [3.555, 8.923, 13.064], [6.681, 9.294, 9.617], [8.011, 5.58, 8.311], [2.859, 3.557, 5.849], [8.404, 7.239, 6.355], [7.293, 5.868, 11.705], [5.014, 1.647, 7.325], [9.802, 9.578, 10.944], [0.452, 2.136, 15.594], [6.356, 9.006, 6.252], [0.539, 3.223, 8.047], [4.599, 8.04, 8.051], [6.168, 3.312, 10.844], [8.262, 4.99, 12.655], [6.328, 6.744, 12.672], [5.016, 5.669, 6.001], [3.93, 6.607, 8.477], [7.446, 10.42, 10.525], [1.221, 7.386, 9.287], [2.834, 4.828, 11.906], [9.648, 1.973, 6.318], [4.716, 5.544, 7.579], [2.467, 2.182, 12.351], [10.43, 6.488, 9.035], [6.643, 5.344, 5.917], [5.637, 10.237, 8.84], [2.336, 6.854, 8.235], [2.965, 3.714, 7.461], [6.07, 1.26, 8.472], [9.337, 4.339, 10.37], [6.287, 8.31, 12.25], [10.417, 3.417, 6.528], [4.815, 8.59, 6.521], [1.701, 0.724, 12.117], [9.85, 0.458, 8.561], [1.127, 0.79, 10.559], [8.532, 0.687, 12.82], [4.769, 3.046, 11.67], [1.665, 6.982, 10.798], [3.967, 4.629, 5.254], [7.546, 1.38, 7.825], [0.984, 8.976, 9.126], [8.484, 10.048, 11.737], [3.644, 0.997, 6.736], [3.87, 9.921, 6.306], [9.304, 4.615, 6.297], [3.298, 5.804, 15.571], [1.226, 3.705, 5.546], [9.06, 5.757, 9.563], [8.89, 3.694, 11.853], [8.76, 9.914, 6.479], [3.258, 1.998, 5.49], [0.188, 10.238, 9.751], [7.811, 8.774, 12.469], [5.943, 2.459, 9.525], [6.362, 4.906, 10.763], [2.808, 10.012, 12.078], [2.073, 2.758, 8.413], [8.161, 2.677, 14.612], [3.13, 9.01, 22.884], [8.489, 3.942, 18.71], [4.963, 0.809, 19.107], [1.378, 7.896, 23.169], [8.167, 5.388, 17.318], [10.254, 5.352, 18.718], [8.388, 8.199, 17.258], [8.185, 5.103, 20.324], [6.75, 2.842, 18.786], [6.702, 10.005, 20.405], [10.053, 2.649, 18.637], [5.098, 9.259, 19.319], [3.14, 3.66, 20.586], [4.914, 7.808, 21.038], [10.128, -0.017, 24.272], [8.377, 4.08, 24.698], [4.876, 4.08, 24.706], [3.162, 3.205, 18.668], [8.38, 1.274, 24.647], [1.38, 9.334, 24.696], [6.214, 1.186, 16.305], [3.234, 1.647, 16.605], [1.424, 2.526, 21.018], [10.127, 9.01, 22.883], [8.376, 9.332, 24.698], [4.877, 6.523, 24.648], [3.129, 5.23, 24.274], [10.125, 1.233, 22.687], [3.13, -0.021, 24.275], [1.375, 6.524, 24.641], [8.442, 2.247, 20.863], [1.374, 1.276, 24.644], [10.301, 1.49, 20.314], [8.246, 8.958, 19.431], [10.267, 6.494, 15.664], [6.628, -0.019, 24.274], [3.13, 3.76, 22.883], [8.376, 2.645, 23.172], [8.312, 7.578, 21.117], [6.624, 3.761, 22.885], [3.13, 1.233, 22.692], [4.878, 9.331, 24.701], [10.228, 6.244, 20.576], [6.622, 6.484, 22.692], [9.941, 10.02, 20.202], [6.625, 9.012, 22.882], [1.264, 7.735, 20.92], [10.127, 6.482, 22.688], [8.376, 7.896, 23.172], [6.626, 5.229, 24.276], [1.098, 9.13, 19.166], [4.883, 2.601, 21.08], [6.494, 6.28, 20.661], [4.628, 5.264, 20.574], [3.156, 6.831, 20.426], [1.38, 4.082, 24.698], [3.129, 6.483, 22.69], [4.881, 1.274, 24.65], [8.969, 0.193, 15.512], [8.379, 6.521, 24.642], [1.476, 2.185, 17.356], [4.924, 2.145, 17.564], [10.129, 3.758, 22.883], [4.878, 7.893, 23.173], [1.379, 2.644, 23.171], [10.129, 5.23, 24.271], [5.726, 9.229, 17.46], [6.498, 1.542, 20.418], [3.413, 6.337, 18.447], [4.877, 2.643, 23.175], [6.626, 1.235, 22.69], [1.572, 4.171, 16.882], [0.646, 0.515, 13.286], [6.84, 9.078, 15.066], [3.274, 4.972, 17.178], [9.655, 6.724, 17.382], [6.028, 6.891, 16.207], [9.883, 7.688, 19.239], [10.053, 3.022, 12.692], [3.102, 8.798, 19.442], [6.054, 1.298, 13.79], [8.092, 0.085, 18.268], [5.173, 9.283, 12.884], [4.956, 4.101, 16.943], [3.068, 8.98, 14.534], [1.226, 0.629, 18.724], [9.555, 1.582, 14.346], [0.666, 8.961, 15.108], [1.053, 4.656, 14.439], [7.29, 10.088, 16.54], [1.789, 5.25, 20.599], [0.836, 8.222, 17.46], [6.566, 7.565, 19.157]]}, "run_times": ["melt and quench of 2 cells with the learned potential PET-MAD, 64 runs (166 atoms): 1,967 to 9,373 s each on 4 vCPUs (AMD EPYC, Intel Xeon).", "r²SCAN relaxation, 128 runs (166 atoms): 128 to 1,095 s each on 16 vCPUs (AMD EPYC, Intel Xeon).", "HSE06 single point, 4 runs (166 atoms): 546 to 1,048 s each on 16 vCPUs (AMD EPYC, Intel Xeon)."]}